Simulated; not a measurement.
{"formula": "C10H10Cl3MnN2O", "space_group": "P-1", "property": "band gap", "method": {"name": "HSE06, without phonons or spin–orbit coupling", "program": "dft", "known_error": "In our tests on 44 magnetic insulators of 3d metals, HSE06 missed the measured gap, mostly an edge of absorption, by 0.7 eV on average, and was usually too wide."}, "notes": ["Whether the gap is direct is judged in the zone of the magnetic cell, which is twice as large as the crystal's primitive cell and folds its bands.", "Excitations within a partly filled d shell can absorb light far below this gap.", "The remaining notes are on the crystal's structure and ground state.", "r²SCAN+rVV10 can choose the wrong magnetic order, or give one to a crystal that really has none."], "values": {"band_gap_eV": 2.57, "gap_type": "direct", "least_direct_gap_eV": 2.57}, "structure": {"cell": {"a": 6.508, "b": 9.802, "c": 10.033, "alpha": 83.36, "beta": 72.58, "gamma": 79.26}, "sites": [["N", "2i", 0.2333, 0.3765, 0.1775], ["N", "2i", 0.2544, 0.2272, 0.408], ["H", "2i", 0.2105, 0.3797, 0.978], ["H", "2i", 0.2251, 0.6341, 0.9274], ["H", "2i", 0.2599, 0.034, 0.514], ["H", "2i", 0.2575, 0.7687, 0.1161], ["H", "2i", 0.2719, 0.6462, 0.3434], ["H", "2i", 0.271, 0.5302, 0.5304], ["H", "2i", 0.2945, 0.1185, 0.729], ["H", "2i", 0.2938, 0.3731, 0.7376], ["H", "2i", 0.3482, 0.9392, 0.9089], ["H", "2i", 0.3332, 0.8403, 0.7996], ["Mn", "2i", 0.2106, 0.1693, 0.2285], ["C", "2i", 0.2246, 0.4434, 0.055], ["C", "2i", 0.2329, 0.5841, 0.0284], ["C", "2i", 0.2518, 0.4473, 0.2802], ["C", "2i", 0.2513, 0.6583, 0.1328], ["C", "2i", 0.2598, 0.3645, 0.4097], ["C", "2i", 0.2671, 0.1424, 0.5204], ["C", "2i", 0.2609, 0.5893, 0.26], ["C", "2i", 0.2726, 0.4198, 0.5277], ["C", "2i", 0.2844, 0.1908, 0.6405], ["C", "2i", 0.285, 0.3314, 0.6444], ["O", "2i", 0.4237, 0.858, 0.8564], ["Cl", "2i", 0.1833, 0.1315, 0.0155], ["Cl", "2i", 0.1929, 0.7522, 0.6694], ["Cl", "2i", 0.2135, 0.9473, 0.3039]], "relaxed_in": "r²SCAN+rVV10", "starting_structure": "a measured one from the Crystallography Open Database"}, "ground_state": {"method": "r²SCAN+rVV10", "program": "dft", "energy_above_hull_meV_per_atom": 205, "band_gap_eV": 1.1, "magnetic_order": "antiferromagnetic"}, "notes_on_the_results": {"notes": ["The remaining notes are on the crystal's structure and ground state.", "Its volume ends 5% smaller than in the measured structure from which it began. The calculation leaves out thermal and zero-point expansion."]}, "run_times": {"this_property": ["HSE06 single point with band energies (108 atoms, 4 k-points, bands at 6 k-points, spin-polarised): 4.2 min on 32 vCPUs (Intel Xeon)."]}}